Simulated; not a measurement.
{"formula": "Sr5AuIn4", "space_group": "P4/mmm", "property": "plasma frequency and Fermi velocity", "method": {"name": "r²SCAN", "program": "The DFT code and BoltzTraP2 26.3.1", "known_error": "In our tests on 28 metals, its plasma frequencies missed the measured ones by 13% in the median and were mostly too high, most of all in the magnets Fe and FeSn, at 1.7 and 2.6 times the measured."}, "notes": ["BoltzTraP2 interpolated the bands from 1143 irreducible k-points. The sums over the Fermi surface are at 300 K, without spin–orbit coupling. The plasma frequency is Drude's, unscreened. All electrons are taken to have one mean free path λ, which isn't calculated. Correlations that make electrons heavier are left out."], "values": {"plasma_frequency_eV": 4.89, "rms_fermi_velocity_1e5_m_per_s": 7.21, "resistivity_times_mean_free_path_1e-16_ohm_m2": 16.0, "lowest_plasma_frequency_eV": 4.37, "highest_plasma_frequency_eV": 5.12, "resistivity_times_mean_free_path_along_best_axis_1e-16_ohm_m2": 14.4, "resistivity_times_mean_free_path_along_worst_axis_1e-16_ohm_m2": 20.5}, "structure": {"cell": {"a": 3.987, "c": 20.245}, "sites": [["Sr", "1a", 0, 0, 0], ["Sr", "2g", 0, 0, 0.2041], ["Sr", "2g", 0, 0, 0.4093], ["Au", "1d", 0.5, 0.5, 0.5], ["In", "2h", 0.5, 0.5, 0.1033], ["In", "2h", 0.5, 0.5, 0.3044]], "relaxed_in": "r²SCAN", "starting_structure": "a calculated one from the Alexandria database"}, "ground_state": {"method": "r²SCAN", "program": "dft", "energy_above_hull_meV_per_atom": 43, "magnetic_order": "none"}, "notes_on_the_results": {"notes": ["The plasma frequency is 5.12 eV in the ab plane and 4.37 along c, with a root mean square of 4.89. On their own k-mesh, these sums have 0.57 states per eV and atom at the Fermi level.", "The resistivity times λ is 14.4 × 10⁻¹⁶ Ω m² in the ab plane and 20.5 along c, with a harmonic mean of 16.0."]}, "run_times": {"this_property": ["r²SCAN single point with band energies (10 atoms, 144 k-points, bands at 40 k-points): 22 s on 4 vCPUs (AMD EPYC).", "r²SCAN single point with band energies, 8 runs (10 atoms, 144 k-points): from 12 s (bands at 84 k-points) to 40 s (bands at 1,143 k-points) on 16 vCPUs (AMD EPYC), summing to 2.9 min.", "BoltzTraP2, band interpolation and Boltzmann transport, 5 runs (10 atoms, 10 bands): from 12 s (40 irreducible k-points) to 26 s (1,143 irreducible k-points) on 4 vCPUs, summing to 83 s.", "Together these used 53 vCPU-minutes."]}}